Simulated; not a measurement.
{"formula": "SrCoN3", "space_group": "Cmcm", "property": "Bader charges", "method": {"name": "r²SCAN, with Bader's analysis of the density", "program": "our DFT code", "known_error": "In our tests on over 100 crystals, our DFT code's and VASP's mean charges of an element differed by 0.01 e in the median, and by about 0.3 e at most, in perchlorates, where our DFT code's match a calculation with all the electrons."}, "notes": ["Sites are numbered by element in the order of the structure's list, and are given only where an element's atoms differ by 0.05 e or more.", "A Bader charge is not an oxidation state: in a salt it's usually smaller, and in an alloy it also counts how the atoms share the space.", "Our own script averages the atoms' charges, and gives any maximum of the density on a bond between two like atoms of a non-metal or metalloid to those atoms.", "Electrons between the atoms, as in an electride, count as an atom's unless the density has a maximum there.", "The remaining notes are on the crystal's structure and ground state.", "r²SCAN can give a metal moments that are too large, or that the real one lacks, and can choose the wrong order."], "caution": "The crystal's structure or ground state is in some doubt; see the notes after the results.", "structure": {"cell": {"a": 3.965, "b": 12.164, "c": 5.591}, "sites": [["Sr", "4c", 0, 0.3869, 0.25], ["Co", "4c", 0, 0.0923, 0.25], ["N", "4a", 0, 0, 0], ["N", "8g", 0.1517, 0.6955, 0.25]], "relaxed_in": "r²SCAN", "starting_structure": "a calculated one from the Open Quantum Materials Database"}, "values": {"mean_charges_e": {"Sr": 1.55, "Co": 0.96, "N": -0.84}, "charges_of_unlike_sites_e": {"N1": -1.41, "N2": -0.55}, "mean_basin_volumes_Å3": {"Sr": 17.4, "Co": 10.6, "N": 13.2}}, "ground_state": {"method": "r²SCAN", "program": "our DFT code", "energy_above_hull_meV_per_atom": 25, "magnetic_order": "antiferromagnetic", "kind_of_order_is_decided_in_this_method": false}, "notes_on_the_results": {"notes": ["The remaining notes are on the crystal's structure and ground state.", "The crystal lies 25 meV per atom above another structure of this formula, one from Alexandria in space group C2/m.", "The magnetic order is undecided, since the lowest states are too close to rank with confidence.", "The ground state's bands, in r²SCAN, touch or overlap only slightly, and that functional can close a real gap."]}, "run_times": {"this_property": ["Our DFT code, r²SCAN single point with Bader charges (20 atoms, 324 k-points, spin-polarised): 77 s on 16 vCPUs (Intel Xeon)."]}}